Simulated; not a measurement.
{"formula": "C12H10FN3O", "space_group": "P2_1", "property": "spin–orbit splittings at the band edges", "method": {"name": "r²SCAN with spin–orbit coupling", "program": "dft", "known_error": "In our tests on 11 semiconductors with no atom heavier than tellurium, r²SCAN's split-off energies were typically 5% under the measured ones (in Carrier and Wei, arXiv:cond-mat/0403409), while its gaps are usually too narrow, and its spin splittings have had only one test against measurement (Sakano et al., arXiv:1205.3005)."}, "notes": ["The bands, and so the gap, were made self-consistent with spin–orbit coupling, with no atom moved.", "Coordinates of k are in the reciprocal axes of the conventional cell.", "The remaining notes are on the crystal's structure and ground state.", "In a crystal of molecules, the gap in r²SCAN+rVV10 was typically 35 to 45% narrower than by G₀W₀ in our tests."], "values": {"r²SCAN_gap_without_the_coupling_eV": 2.22, "r²SCAN_gap_with_the_coupling_eV": 2.22, "valence_top_at": "zone-boundary point k = (0.5, 0, 0)", "conduction_bottom_at": "near k = (0.5, 0.33, −0.5)", "valence_spin_splitting_meV": 0, "valence_spin_splitting_coefficient_α_eV_Å": "under 0.05", "conduction_spin_splitting_meV": 0}, "structure": {"cell": {"a": 9.495, "b": 5.297, "c": 10.812, "beta": 109.32}, "sites": [["C", "2a", 0.0156, 0, 0.2619], ["C", "2a", 0.0211, 0.8023, 0.179], ["C", "2a", 0.0914, 0.2726, 0.941], ["C", "2a", 0.1047, 0.6658, 0.7765], ["C", "2a", 0.2112, 0.4401, 0.9776], ["C", "2a", 0.2191, 0.6374, 0.8961], ["C", "2a", 0.3266, 0.5474, 0.5697], ["C", "2a", 0.3417, 0.3431, 0.655], ["C", "2a", 0.4064, 0.9713, 0.2252], ["C", "2a", 0.4242, 0.1724, 0.3109], ["C", "2a", 0.4444, 0.7135, 0.5869], ["C", "2a", 0.4757, 0.3054, 0.7576], ["H", "2a", 0.0849, 0.12, 1.0056], ["H", "2a", 0.1017, 0.0259, 0.3557], ["H", "2a", 0.1133, 0.67, 0.209], ["H", "2a", 0.1233, 0.2057, 0.5579], ["H", "2a", 0.2221, 0.5747, 0.4907], ["H", "2a", 0.299, 0.4171, 0.071], ["H", "2a", 0.312, 0.7677, 0.9233], ["H", "2a", 0.3014, 0.9441, 0.147], ["H", "2a", 0.435, 0.8729, 0.522], ["H", "2a", 0.4863, 0.1466, 0.823], ["O", "2a", 0.0004, 0.4022, 0.4167], ["N", "2a", 0.1095, 0.865, 0.6888], ["N", "2a", 0.2212, 0.18, 0.6346], ["N", "2a", 0.2276, 0.0023, 0.7212], ["F", "2a", 0.3087, 0.334, 0.2937]], "relaxed_in": "r²SCAN+rVV10", "starting_structure": "a measured one from the Crystallography Open Database"}, "ground_state": {"method": "r²SCAN+rVV10", "program": "dft", "energy_above_hull_meV_per_atom": 362, "magnetic_order": "none"}, "notes_on_the_results": {"notes": ["Without the coupling, neither edge is a threefold level that lies clear of the other bands, so no split-off energy is given.", "Spins at the valence edge: the band's two branches lie within 1 meV of each other. Near the zone-boundary point k = (0.5, 0, 0) they have no splitting that is linear in k, or one with a coefficient under 0.05 eV Å.", "Spins at the conduction edge: the band's two branches lie within 1 meV of each other. The edge lies 0.198 Å⁻¹ from the zone-boundary point k = (0.5, 0.5, −0.5), where time reversal makes them meet, and 24 meV lower than the band there. That is more than the splitting, so the edge has been moved by something else, and no linear coefficient describes it."]}, "run_times": {"this_property": ["r²SCAN single point, 2 runs (54 atoms): 9 s (24 k-points) and 17 s (80 k-points) on 16 vCPUs (AMD EPYC).", "r²SCAN single point with band energies, 3 runs (54 atoms, 24 k-points): from 16 s (bands at 26 k-points) to 24 s (bands at 74 k-points) on 16 vCPUs (AMD EPYC), summing to 57 s.", "r²SCAN+SOC single point with band energies (54 atoms, 24 k-points, with a search for the band edges over many further k-points): 1.7 min on 16 vCPUs (AMD EPYC).", "Together these used 50 vCPU-minutes."]}}